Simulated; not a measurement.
{"formula": "Ag6ClF5", "space_group": "C2/m", "property": "band gap under pressure", "method": {"name": "r²SCAN, from cells of slightly less and more volume with the shape and atoms relaxed, at 0 K", "program": "dft", "known_error": "In our tests of r²SCAN on nine mostly stiff crystals without moments, the gap's dE/d ln V was on average 1.0 eV from the measured one and its dE/dP 7 meV per GPa, though a soft crystal's error per GPa can be many times that."}, "notes": ["The remaining notes are on the crystal's structure and ground state.", "r²SCAN puts Cu's and Ag's filled d levels too high, so such a compound's gap is typically 1 to 2 eV too narrow, and can close."], "caution": "Some of these results are doubtful; see the notes after them.", "values": {"gap_slope_with_pressure_meV_per_GPa": -19.2, "gap_slope_with_log_volume_eV": 0.78, "least_direct_gap_slope_with_log_volume_eV": -0.38, "hydrostatic_bulk_modulus_GPa": 40.9}, "structure": {"cell": {"a": 5.568, "b": 11.22, "c": 6.437, "beta": 113.02}, "sites": [["Ag", "4i", 0.288, 0, 0.7547], ["Ag", "8j", 0.2238, 0.3219, 0.7323], ["Cl", "2a", 0, 0, 0], ["F", "2d", 0, 0.5, 0.5], ["F", "4g", 0, 0.3243, 0], ["F", "4h", 0, 0.1561, 0.5]], "relaxed_in": "r²SCAN", "starting_structure": "a calculated one from the Alexandria database"}, "ground_state": {"method": "r²SCAN", "program": "dft", "energy_above_hull_meV_per_atom": 6, "band_gap_eV": 0.19, "magnetic_order": "none"}, "notes_on_the_results": {"notes": ["With 1% less and more volume (steps of 0.01 in ln V), and the shape and atoms relaxed, the pressure changes by +0.42 and −0.40 GPa, which is a bulk modulus of 40.9 GPa. Each 1% of volume changes a by 1.68%, b by −0.32% and c by −0.65%, and the angles too.", "The r²SCAN gap changes by −7 meV when squeezed and by +9 meV when stretched, so dE/d ln V is 0.78 eV and dE/dP is −19.2 meV per GPa.", "The least direct gap changes by +4 meV when squeezed and by −3 meV when stretched, so its dE/d ln V is −0.38 eV and its dE/dP is 9.2 meV per GPa.", "In this method a strain lowers the structure's energy, so it is mechanically unstable, and these results are for it with its symmetry kept.", "A slope of under 1 eV in the volume is within the method's error, so even its sign is unsure."]}, "run_times": {"this_property": ["r²SCAN relaxation in a fixed cell, 9 runs (12 atoms, 240 k-points): from 6 s (1 step) to 11 s (3 steps) on 16 vCPUs (AMD EPYC), summing to 80 s.", "r²SCAN single point with band energies, 3 runs (12 atoms, 120 k-points, bands at 205 k-points): 6 to 10 s each on 16 vCPUs (AMD EPYC), summing to 23 s.", "Together these used 27 vCPU-minutes."]}}